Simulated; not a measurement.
{"material": "amorphous Sb₃₀Te₇₀", "family": "selector and phase-change alloys", "design": {"base": "Te", "second": "Sb", "second_percent": 30, "third": null, "third_percent": 0, "fourth": null, "fourth_percent": 0}, "nominal_atomic_percent": {"Sb": 30.0, "Te": 70.0}, "method": "One cell of this glass, which learned potentials quenched from the melt and DFT then relaxed. One cell's values scatter about the glass's. The melts were cooled under a load, which was chosen to bring six trial glasses near their measured densities. So fast a quench leaves more disorder than a real glass has, and the composition may really crystallise or unmix. VASP then calculated the cells in r²SCAN+rVV10 at one k-point, without spin. A cell counts as relaxed if no force is over 0.15 eV/Å. A learned potential proposes how the ions follow a strain or a field, and directions in which it slides are pinned. That can leave one cell's modulus a fifth too high. The moduli are Voigt's averages, an upper bound. Neighbours are counted within 0.4 Å of the sum of their covalent radii but not across four-membered rings, and their means are over the atoms. The mean bond length averages each kind of bond's median. The formation energy is from the elements' crystals and molecules, whose runs had their own cutoff and k-meshes, with no correction. The electrons' responses are plain r²SCAN's. The spectrum is of independent electrons on a finer mesh, with the empty bands raised by HSE06's shift. Tauc's line is fitted where α is 100,000 to 400,000 per cm. The index is at 1550 nm, from that spectrum alone. The index leaves out the defects' absorption, below the Tauc gap or under 0.25 eV in r²SCAN. A nearly gapless cell's index can be a fifth from the others'.", "check_against_measurements": {"summary": "Against measurements on chalcogenide films and glasses, this method's mean error, and its root-mean-square error in a change, were: density 3% low and 4% (32 cases, and 1 with no value); Young's modulus 14% low and 20% (32 cases); index 7% high and 11% (18 cases); dielectric constant κ 4% high and 24% (8 cases, and 2 with no value); Tauc gap 22% low and 29% (27 cases). Over amorphous materials of all sorts, they were 1% high and 2% for 50 bond lengths, and 1% high and 13% for 53 coordination numbers. Between like materials the Tauc gap did no better than predicting no change. There were too few cases to judge dielectric constant κ. No formation energy or thermal conductivity was compared.", "properties": {"density": {"bar": "met", "least_change_taken_as_resolved": "10%"}, "Young's modulus": {"bar": "missed, with an error in a change of 20%, against a bar of 13% and 44% for predicting no change", "least_change_taken_as_resolved": "22%"}, "refractive index": {"bar": "missed, with an error in a change of 11%, against a bar of 3.5% and 22% for predicting no change", "least_change_taken_as_resolved": "13%"}, "mean bond length": {"bar": "missed, with an error in a change of 2.7% among films, against a bar of 2% and 22% for predicting no change", "least_change_taken_as_resolved": "4%"}, "mean coordination number": {"bar": "missed, with an error in a change of 13% (15% among films), against a bar of 10% and 69% for predicting no change", "least_change_taken_as_resolved": "17%"}}, "failed": {"Tauc gap, between like materials": "an error in a change of 29%, against a bar of 9% and 24% for predicting no change"}}, "atoms_in_the_cell": {"Sb": 30, "Te": 70}, "density_g_per_cm3": 5.92, "youngs_modulus_gpa": 18.58, "mean_coordination": 2.64, "mean_bond_length_angstrom": 2.908, "formation_energy_ev_per_atom": 0.023, "refractive_index": 5.168, "tauc_gap_ev": 0.55, "bulk_modulus_gpa": 18.524, "shear_modulus_gpa": 6.97, "hse06_gap_between_levels_at_gamma_ev": 0.318, "failures": ["It gave no response to a field. Its gap in r²SCAN is under 0.25 eV, which is too narrow for a finite field."], "structure_from_the_learned_potential": {"cubic_cell_side_angstrom": 15.022, "positions_angstrom": {"Sb": [[14.572, 3.105, 14.472], [3.317, 9.312, 4.218], [3.627, 3.502, 9.162], [6.66, 6.752, 2.276], [0.381, 3.641, 6.574], [13.876, 7.158, 13.095], [10.802, 4.463, 12.773], [12.581, 3.439, 3.063], [14.176, 12.361, 3.524], [13.411, 8.412, 2.079], [14.679, 11.244, 14.381], [10.564, 14.702, 11.111], [6.378, 5.261, 12.031], [8.013, 11.514, 9.802], [6.61, 1.196, 10.846], [0.396, 7.936, 8.457], [8.389, 1.665, 1.103], [3.295, 3.38, 2.955], [0.488, 0.099, 0.495], [2.582, 5.548, 14.969], [5.691, 12.523, 3.32], [3.872, 12.999, 14.379], [3.693, 11.232, 7.893], [4.514, 1.317, 5.934], [11.453, 14.063, 0.361], [13.118, 0.454, 7.828], [11.922, 10.6, 11.181], [12.181, 5.526, 8.504], [10.006, 8.51, 5.36], [1.338, 13.857, 11.219]], "Te": [[4.397, 10.175, 10.548], [9.354, 14.287, 2.563], [4.094, 3.071, 0.26], [2.182, 11.389, 12.678], [11.699, 9.046, 13.662], [12.446, 11.936, 5.862], [12.487, 11.358, 1.499], [2.29, 0.286, 7.762], [6.699, 11.495, 7.061], [9.382, 4.452, 5.74], [6.848, 8.94, 10.16], [4.621, 10.421, 1.025], [9.906, 7.301, 2.81], [0.381, 1.598, 9.858], [7.334, 8.091, 6.297], [0.617, 8.298, 0.259], [1.388, 12.434, 1.317], [3.584, 8.534, 6.916], [10.453, 1.573, 14.222], [7.829, 12.586, 0.967], [0.138, 1.236, 4.85], [12.537, 5.031, 0.035], [7.537, 14.859, 13.246], [10.991, 14.402, 6.08], [9.757, 11.125, 4.357], [13.044, 0.234, 2.388], [6.247, 9.234, 3.942], [13.844, 14.016, 13.44], [10.214, 9.988, 8.944], [3.172, 12.134, 4.75], [9.024, 10.048, 1.695], [14.928, 9.612, 4.176], [11.528, 6.653, 11.041], [9.278, 5.957, 8.124], [6.705, 14.013, 5.789], [2.522, 0.505, 3.38], [11.297, 2.278, 9.345], [5.091, 5.948, 9.323], [6.765, 8.871, 14.976], [12.897, 6.236, 4.096], [9.185, 1.645, 7.198], [12.768, 8.177, 7.647], [6.071, 2.55, 8.045], [4.556, 3.112, 12.027], [9.915, 12.142, 12.427], [5.875, 12.756, 12.303], [8.33, 3.457, 10.83], [0.61, 4.174, 1.897], [9.701, 3.613, 2.711], [6.614, 5.184, 5.002], [7.068, 4.581, 14.935], [5.109, 14.862, 1.843], [0.707, 11.364, 8.771], [12.723, 13.462, 9.817], [0.245, 5.217, 9.219], [9.148, 6.395, 14.245], [0.536, 6.011, 5.034], [4.222, 7.433, 13.249], [8.521, 14.551, 9.097], [12.32, 3.208, 5.923], [3.865, 6.407, 2.663], [1.068, 4.623, 12.642], [3.225, 4.06, 6.202], [0.049, 13.156, 6.755], [2.552, 0.438, 13.256], [2.852, 6.883, 10.868], [6.212, 2.602, 3.777], [3.892, 14.099, 9.757], [0.175, 8.903, 11.182], [13.163, 2.313, 11.588]]}}, "structure_relaxed_by_dft": {"cubic_cell_side_angstrom": 15.227, "positions_angstrom": {"Sb": [[14.699, 3.154, 14.843], [3.132, 9.694, 4.143], [3.66, 3.747, 9.302], [6.687, 7.004, 2.417], [0.223, 3.627, 6.74], [13.994, 7.194, 13.245], [10.931, 4.452, 13.066], [12.723, 3.303, 3.432], [14.426, 12.392, 3.548], [13.895, 8.476, 2.051], [15.102, 11.399, 14.415], [10.652, 14.957, 11.346], [6.559, 5.172, 12.319], [8.55, 11.538, 10.344], [6.528, 1.237, 10.997], [0.472, 8.103, 8.724], [8.814, 1.654, 1.054], [3.355, 3.573, 2.963], [0.612, 0.034, 0.449], [2.566, 5.685, 15.196], [5.584, 12.839, 3.521], [3.943, 13.07, 14.288], [3.859, 11.369, 7.843], [4.494, 1.586, 5.99], [11.729, 14.081, 0.359], [13.222, 0.235, 7.909], [12.233, 10.838, 11.911], [12.414, 5.613, 8.738], [10.34, 8.666, 5.071], [1.453, 14.141, 11.216]], "Te": [[4.645, 10.29, 10.513], [9.533, 14.445, 2.503], [4.023, 3.192, 0.251], [2.252, 11.463, 12.633], [11.81, 8.994, 14.08], [12.467, 12.005, 5.703], [12.872, 11.182, 1.496], [2.382, 0.119, 7.521], [6.696, 11.865, 7.166], [9.577, 4.531, 5.805], [7.157, 9.115, 10.449], [4.877, 10.685, 0.833], [9.997, 7.625, 2.482], [0.59, 1.481, 9.647], [7.761, 8.296, 6.248], [0.748, 8.474, 0.077], [1.554, 12.588, 1.223], [3.552, 8.708, 6.759], [11.02, 1.431, 14.514], [7.604, 12.877, 1.096], [0.1, 1.369, 4.931], [12.678, 5.133, 0.066], [7.143, 15.113, 13.453], [10.935, 14.573, 6.313], [9.933, 11.337, 4.308], [13.363, 15.096, 2.451], [6.436, 9.436, 4.008], [14.107, 14.186, 13.649], [10.704, 9.821, 9.705], [2.97, 12.441, 4.888], [9.137, 10.373, 1.442], [0.101, 9.545, 4.328], [11.608, 6.642, 11.317], [9.537, 6.114, 8.156], [6.63, 14.271, 5.805], [2.577, 0.721, 3.362], [11.691, 2.252, 9.733], [4.739, 6.358, 9.443], [6.998, 9.193, 15.07], [12.869, 6.078, 4.296], [9.398, 1.509, 7.584], [13.09, 8.146, 7.671], [6.061, 2.731, 8.133], [4.53, 3.204, 12.029], [9.879, 12.373, 12.846], [5.923, 12.88, 12.138], [8.466, 3.336, 11.163], [0.547, 4.354, 1.975], [9.893, 3.667, 2.76], [6.805, 5.429, 4.969], [6.945, 4.51, 15.114], [5.027, 15.099, 1.916], [0.593, 11.499, 8.927], [12.724, 13.565, 10.004], [0.328, 5.341, 9.409], [9.126, 6.253, 14.306], [0.31, 5.945, 5.083], [4.372, 7.394, 13.608], [8.521, 14.716, 9.361], [12.29, 3.095, 6.257], [3.812, 6.701, 2.505], [0.883, 4.604, 12.872], [3.044, 4.174, 6.209], [15.086, 13.169, 6.892], [2.594, 0.431, 13.364], [2.797, 7.039, 11.317], [6.263, 2.96, 3.679], [3.947, 14.364, 9.723], [14.882, 9.201, 11.295], [13.852, 2.325, 11.622]]}}, "run_times": ["melt and quench on a learned NEP in LAMMPS, and an anneal on PET-MAD-S 1.6, 6 runs (100 atoms): 824 to 1,318 s each on 4 vCPUs (AMD EPYC).", "r²SCAN+rVV10 relaxation in VASP, 6 runs (100 atoms): 914 to 2,925 s each on 16 vCPUs (AMD EPYC, Intel Xeon).", "r²SCAN response to a field in VASP, with no result, 3 runs: 72 to 113 s each on 16 vCPUs (AMD EPYC, Intel Xeon).", "r²SCAN+rVV10 elastic constants in VASP, 6 runs (100 atoms): 934 to 2,291 s each on 16 vCPUs (AMD EPYC).", "HSE06 levels in VASP, 4 runs (100 atoms): 179 to 279 s each on 16 vCPUs (AMD EPYC).", "r²SCAN optical spectrum in VASP, 4 runs (100 atoms): 511 to 760 s each on 16 vCPUs (AMD EPYC, Intel Xeon).", "r²SCAN response to a field in VASP (100 atoms): 11,767 s on 16 vCPUs (AMD EPYC)."]}